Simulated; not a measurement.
{"conductor": "NiSi (MnP type)", "space_group": "Pnma", "boundary": "(110) twin boundary", "disorientation_deg": 67, "guest": "Ag in place of Si", "series": ["The resistance that guests add to the (110) twin boundary of NiSi (MnP type)", "The resistance that Ag adds to conductors' grain boundaries"], "method": "Landauer transmission at zero bias between two semi-infinite perfect crystals, from plane-wave PAW DFT in our DFT code, in r²SCAN, PBEsol and LAK (the meta-GGA of Lebeda, Aschebrock and Kümmel), all on one structure. The junction's potential comes from a slab of 138 atoms, with about 15 Å or more of each crystal, k-points that span 38 Å or more, a Gaussian smearing of 0.1 eV and no search for lower electronic states. Each crystal's potential comes from a bulk run of its own. The plane waves fade out smoothly around 480 eV in r²SCAN, 360 eV in PBEsol and 570 eV in LAK. The conductance per area, G, is averaged over the electrons' energies at 300 K, with the atoms at rest, and is summed over 1,037 inequivalent k-points in r²SCAN, which the program refined. With G₁ and G₂ the perfect crystals' ballistic conductances, the specific resistance is 1/G − (1/G₁ + 1/G₂)/2, a formula that takes the arriving electrons' directions to be randomised. 1 fΩ m² is 10⁻¹⁵ Ω m². Those sizes and methods are of the cell with 2.94 guests per nm². The clean boundary has the same cutoffs, in its own repeat.", "structure_found_by": "The clean boundary is flat, ordered and at 0 K. 999 trials on interatomic potentials, ranked by the learned potential PET-MAD, proposed its forms, at the crystal's own composition. r²SCAN relaxed the best in a periodic bicrystal, whose boundaries are about 13 Å apart, and this is the lowest that ended soundly, or the simplest that ties with it. It was then set between two perfect crystals at r²SCAN's lattice, which were held at the offset of that bicrystal's grains, and r²SCAN relaxed the 18 Å between them again, in a slab with about 7 Å or more of each. At 1.47 guests per nm², a learned potential proposed the guest's sites, r²SCAN relaxed 5 of them, and the lowest sound one was taken. Each denser cell starts from that site in a smaller repeat, with no new search, so it needn't be the lowest form at its coverage, and whether it would form wasn't calculated. Every cell was relaxed as a bicrystal with guests at one of its two boundaries, whose grains could part and slide, and then between perfect crystals as the clean one was. The guests are an ordered array, and not a random one. The dilute guest had no moment over 0.1 μB, so no cell has spin.", "tests": "On 15 ordered grain boundaries in 11 conductors, 25 Å of each crystal in the slab changed the resistance by at most 0.5%. Relaxing a region about 10 Å thicker around each of those boundaries changed its resistance by at most 2%. As a second code, SIESTA with TBtrans repeated 200 of our smaller ordered boundaries in PBEsol, on the same structures and by the same formula. Of those, 95 had a guest, and 183 were drawn at random. It gave no result on 2 more. Our DFT code's whole resistance differed from SIESTA's by a median 1.3%, and by at most 20%. In seven null tests, in which the guest was the host's own atom in a shaken supercell, the resistance came within 1.5% of the clean boundary's, and our margin for a real change is twice that. Without the refined run, what the guests add in the main method moved by a median 0.2% of the clean boundary's resistance, and by at most 3%, in 51 cells of 19 cases. A null test at copper's coherent twin was then 3.6% off, so without that run the margin is 7% at a boundary that reflects under a tenth.", "lab_check": "We found no usable measurement of what a known amount of an impurity adds to a boundary's resistance. On elemental metals' clean boundaries this method missed its lab check, as in earlier studies, since real polycrystals resisted up to several times as much.", "the_dilute_site": {"about": "In r²SCAN, PBEsol and RPBE, on r²SCAN's structures, scaled to each method's lattice, at a fixed length and at 0 K. A negative energy favours the boundary over the guest's lowest such site in the bulk. In 20 tests, twice the area moved such an energy by about 0.04 eV on average (3 to 6% of the mean size), and by 0.2 eV at most. The lab check above isn't of these energies.", "sort": "in place of Si", "distance_from_the_boundary's_plane_A": 0.43, "segregation_energy_eV": {"r²SCAN": -0.52, "PBEsol": -0.52, "RPBE": -0.49}}, "by_coverage": [{"guests_per_nm2": 1.47, "guests'_spacing_along_their_rows_and_between_those_A": [8.3, 8.2], "doubts": ["Some of these results are doubtful; see the notes after them."], "results": {"r²SCAN": {"specific_resistance_fOhm_m2": 1.34, "conductance_per_fOhm_m2": 0.3343, "perfect_crystal's_ballistic_conductance_per_fOhm_m2": 0.605, "percent_of_channels_reflected": 44.8, "program's_estimate_of_the_k_sum's_error_in_the_conductance_percent": 0.6}, "PBEsol": {"specific_resistance_fOhm_m2": 1.3, "conductance_per_fOhm_m2": 0.3426, "perfect_crystal's_ballistic_conductance_per_fOhm_m2": 0.617, "percent_of_channels_reflected": 44.5, "program's_estimate_of_the_k_sum's_error_in_the_conductance_percent": 0.6}, "LAK": {"specific_resistance_fOhm_m2": 1.38, "conductance_per_fOhm_m2": 0.3284, "perfect_crystal's_ballistic_conductance_per_fOhm_m2": 0.599, "percent_of_channels_reflected": 45.2, "program's_estimate_of_the_k_sum's_error_in_the_conductance_percent": 0.6}}, "clean_boundary's_specific_resistance_fOhm_m2": {"r²SCAN": 1.17, "PBEsol": 1.15, "LAK": 1.19}, "added_resistance_fOhm_m2": {"r²SCAN": 0.17, "PBEsol": 0.15, "LAK": 0.19}, "added_as_percent_of_the_clean": {"r²SCAN": 14, "PBEsol": 13, "LAK": 16}, "agreement": "All 3 methods with a value have it raise the resistance, by 13% to 16%.", "in_r²SCAN": {"guest's_neighbours_within_1.25_times_its_shortest_bonds_A": {"Si": [2.48, 2.59, 2.66, 3.12], "Ni": [2.51, 2.52, 2.54, 2.55, 2.59, 2.73, 2.75]}, "widening_over_the_clean_boundary_A": 0.02, "grains'_slide_from_the_start_A": 0.01, "largest_change_in_a_distance_under_3.5_A_from_the_start_A": 0.01, "guest's_Bader_charge_e": -0.14}, "notes_on_the_results": {"doubts": ["In r²SCAN and PBEsol and LAK this cell or the clean one lacks the second, refined self-consistent run, so their difference is less sure."]}}, {"guests_per_nm2": 2.94, "guests'_spacing_along_their_rows_and_between_those_A": [5.6, 6.1], "doubts": ["Some of these results are doubtful; see the notes after them."], "results": {"r²SCAN": {"specific_resistance_fOhm_m2": 1.83, "conductance_per_fOhm_m2": 0.2871, "perfect_crystal's_ballistic_conductance_per_fOhm_m2": 0.605, "percent_of_channels_reflected": 52.5, "program's_estimate_of_the_k_sum's_error_in_the_conductance_percent": 0.6}, "PBEsol": {"specific_resistance_fOhm_m2": 1.75, "conductance_per_fOhm_m2": 0.2962, "perfect_crystal's_ballistic_conductance_per_fOhm_m2": 0.617, "percent_of_channels_reflected": 52.0, "program's_estimate_of_the_k_sum's_error_in_the_conductance_percent": 0.6}, "LAK": {"specific_resistance_fOhm_m2": 1.91, "conductance_per_fOhm_m2": 0.2792, "perfect_crystal's_ballistic_conductance_per_fOhm_m2": 0.599, "percent_of_channels_reflected": 53.4, "program's_estimate_of_the_k_sum's_error_in_the_conductance_percent": 0.6}}, "clean_boundary's_specific_resistance_fOhm_m2": {"r²SCAN": 1.17, "PBEsol": 1.15, "LAK": 1.19}, "added_resistance_fOhm_m2": {"r²SCAN": 0.66, "PBEsol": 0.61, "LAK": 0.73}, "added_as_percent_of_the_clean": {"r²SCAN": 56, "PBEsol": 53, "LAK": 61}, "agreement": "All 3 methods with a value have it raise the resistance, by 53% to 61%.", "in_r²SCAN": {"guest's_neighbours_within_1.25_times_its_shortest_bonds_A": {"Si": [2.5, 2.59, 2.68, 3.04], "Ni": [2.52, 2.53, 2.55, 2.56, 2.61, 2.73, 2.78]}, "widening_over_the_clean_boundary_A": 0.07, "grains'_slide_from_the_start_A": 0.09, "largest_change_in_a_distance_under_3.5_A_from_the_start_A": 0.17, "guest's_Bader_charge_e": -0.12}, "notes_on_the_results": {"doubts": ["In r²SCAN and PBEsol and LAK this cell or the clean one lacks the second, refined self-consistent run, so their difference is less sure."]}}], "the_boundary": {"about": "In r²SCAN, for the clean boundary in the periodic bicrystal. A bond joins unlike atoms within 2.94 Å. An atom is disturbed if its neighbours lie, as a root mean square, over a tenth of the shortest bond from their places in either grain.", "lattice_constants_A": [5.111, 3.345, 5.569], "energy_J_m2": 0.647, "excess_volume_A3_per_A2": -0.05, "repeat's_area_A2": 34.0, "the_boundary's_plane_is": "a glide plane", "disturbed_atoms_per_nm2": 35.3, "net_bonds_missing_per_nm2": 0.0, "shortest_distances_A": {"bicrystal": {"Ni–Ni": 2.6, "Ni–Si": 2.25, "Si–Si": 2.5}, "bulk": {"Ni–Ni": 2.64, "Ni–Si": 2.26, "Si–Si": 2.65}}}, "structure_at_2.94_guests_per_nm2": {"guest's_place_among_the_atoms_between_counted_from_0": 24, "repeat_in_the_plane_A": [[5.5689, 0.0, 0.0], [0.0, 6.1081, 0.0]], "lower_crystal": {"fills_the_heights_below_A": 3.459, "vectors_A": [[5.5689, 0.0, 0.0], [0.0, 6.1081, 0.0], [0.0, -1.8314, 2.7987]], "atoms_A": [["Ni", 8.005, 5.075, 5.58], ["Ni", 5.22, 6.232, 8.335], ["Ni", 5.901, 8.371, 9.735], ["Ni", 8.685, 7.214, 6.979], ["Si", 4.633, 5.807, 6.058], ["Si", 7.417, 5.5, 7.856], ["Si", 9.273, 7.639, 9.256], ["Si", 6.488, 7.945, 7.458]]}, "atoms_between_A": [["Si", 3.706, 5.199, 3.66], ["Ni", 0.334, 5.929, 4.136], ["Ni", 3.121, 2.945, 4.174], ["Si", 0.925, 3.674, 4.658], ["Si", 1.855, 1.229, 5.058], ["Ni", 5.223, 1.965, 5.525], ["Ni", 2.434, 5.08, 5.578], ["Si", 4.631, 5.811, 6.058], ["Si", 3.716, 3.375, 6.458], ["Ni", 0.326, 4.094, 6.94], ["Ni", 3.123, 1.12, 6.984], ["Si", 0.932, 1.864, 7.446], ["Si", 1.792, 5.539, 7.815], ["Ni", 5.221, 0.164, 8.319], ["Ni", 2.452, 3.284, 8.36], ["Si", 4.669, 4.072, 8.945], ["Si", 3.722, 1.596, 9.25], ["Ni", 3.082, 5.498, 9.602], ["Ni", 0.336, 2.328, 9.667], ["Si", 0.888, 6.108, 10.32], ["Si", 1.986, 3.791, 10.629], ["Ni", 2.344, 1.589, 11.063], ["Ni", 5.44, 4.211, 11.306], ["Si", 4.567, 2.085, 11.593], ["Ag", 3.677, 5.824, 12.122], ["Ni", 0.473, 0.593, 12.588], ["Ni", 3.07, 3.411, 12.66], ["Si", 0.959, 2.744, 13.008], ["Si", 1.747, 5.11, 13.537], ["Ni", 5.2, 4.406, 13.966], ["Ni", 2.456, 1.254, 14.018], ["Si", 4.662, 0.564, 14.464], ["Si", 3.704, 2.96, 14.867], ["Ni", 0.344, 2.265, 15.346], ["Ni", 3.128, 5.248, 15.413], ["Si", 0.916, 4.507, 15.867], ["Si", 1.869, 0.865, 16.241], ["Ni", 5.234, 0.12, 16.752], ["Ni", 2.443, 3.11, 16.803], ["Si", 4.631, 2.372, 17.249], ["Si", 3.722, 4.813, 17.666], ["Ni", 0.343, 4.076, 18.136], ["Ni", 3.13, 0.951, 18.181], ["Si", 0.939, 0.223, 18.66], ["Si", 1.857, 2.664, 19.06], ["Ni", 5.232, 1.932, 19.526], ["Ni", 2.448, 4.924, 19.586], ["Si", 4.648, 4.189, 20.06], ["Si", 3.72, 0.527, 20.458], ["Ni", 0.346, 5.906, 20.941], ["Ni", 3.129, 2.781, 20.977], ["Si", 0.93, 2.051, 21.452]], "upper_crystal": {"fills_the_heights_above_A": 21.655, "vectors_A": [[-5.5689, 0.0, 0.0], [0.0, -6.1081, 0.0], [0.0, 1.8314, 2.7987]], "atoms_A": [["Ni", -2.443, 0.946, 18.179], ["Ni", 0.341, -0.211, 20.934], ["Ni", -0.339, -2.35, 22.334], ["Ni", -3.124, -1.193, 19.578], ["Si", 0.929, 0.214, 18.657], ["Si", -1.855, 0.521, 20.455], ["Si", -3.711, -1.618, 21.855], ["Si", -0.927, -1.925, 20.057]]}}, "run_times": ["r²SCAN relaxation between two leads, in our DFT code (92 atoms): 12 s on one H200.", "r²SCAN relaxation of a bicrystal and its third vector, in our DFT code (144 atoms): 198 s on 32 vCPUs (AMD EPYC 9755).", "r²SCAN relaxation of a bicrystal and its third vector, in our DFT code (144 atoms): 18 s on one H200.", "r²SCAN relaxation between two leads, in our DFT code, 2 runs (92 to 184 atoms): 276 to 289 s each on 32 vCPUs (AMD EPYC, Intel Xeon).", "r²SCAN transmission in our DFT code, 2 runs (138 to 276 atoms): 134 to 351 s each on one H100.", "PBEsol transmission in our DFT code, 2 runs (138 to 276 atoms): 1,944 to 6,309 s each on 32 vCPUs (AMD EPYC 9755, Intel Xeon).", "LAK transmission in our DFT code, 2 runs (138 to 276 atoms): 226 to 439 s each on one H100.", "r²SCAN transmission in our DFT code (138 atoms): 1,313 s on 32 vCPUs (AMD EPYC).", "LAK transmission in our DFT code (138 atoms): 4,557 s on 32 vCPUs (Intel Xeon).", "r²SCAN relaxation of a bicrystal and its third vector, in our DFT code, 2 runs (72 atoms): 42 to 164 s each on 16 vCPUs (AMD EPYC, Intel Xeon 6975P-C).", "PBEsol transmission in our DFT code (138 atoms): 148 s on one H100."]}